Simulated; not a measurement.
{"formula": "Na4La3CeSe8", "space_group": "R-3m", "property": "band gap", "method": {"name": "HSE06, without phonons or spin–orbit coupling", "program": "dft", "known_error": "We have no test on such magnets, and in our tests on 44 magnetic insulators of 3d metals HSE06 missed the measured gap by 0.7 eV on average."}, "notes": ["Whether the gap is direct is left open, since the calculated cell is nearly 4 copies of a smaller one, whose bands it folds together.", "The remaining notes are on the crystal's structure and ground state.", "r²SCAN leaves the 4f electron of trivalent Ce at the Fermi level, which can make an insulator a metal. A partly filled 4f shell has several states in r²SCAN, and a calculation can end in one that is up to 0.1 eV per atom above the lowest.", "r²SCAN+rVV10 can choose the wrong magnetic order, or give one to a crystal that really has none."], "caution": "The crystal's structure or ground state is in some doubt; see the notes after the results.", "values": {"band_gap_eV": 2.82, "gap_type": null, "least_direct_gap_eV": null}, "structure": {"cell": {"a": 8.678, "c": 20.52}, "sites": [["Na", "3a", 0, 0, 0], ["Na", "9e", 0.5, 0, 0], ["La", "9d", 0.5, 0, 0.5], ["Ce", "3b", 0, 0, 0.5], ["Se", "6c", 0, 0, 0.2476], ["Se", "18h", 0.1655, 0.8345, 0.5805]], "relaxed_in": "r²SCAN+rVV10", "starting_structure": "a calculated one from the Alexandria database"}, "ground_state": {"method": "r²SCAN+rVV10", "program": "dft", "energy_above_hull_meV_per_atom": 0, "band_gap_eV": 0.97, "magnetic_order": "ferromagnetic", "kind_of_order_is_decided_in_this_method": false}, "notes_on_the_results": {"notes": ["The remaining notes are on the crystal's structure and ground state.", "The magnetic order is undecided, since the lowest states are too close to rank with confidence. The spins lie 8.5 Å or more apart and hardly couple, so they would be paramagnetic at all but the lowest temperatures."]}, "run_times": {"this_property": ["HSE06 single point with band energies (16 atoms, 16 k-points, bands at 4 k-points, spin-polarised): 4.0 min on 16 vCPUs (Intel Xeon)."]}}